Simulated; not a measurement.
{"formula": "YCo2BP", "space_group": "I4mm", "property": "optical response and colour of a metal", "method": {"name": "r²SCAN", "program": "dft", "known_error": "In our tests on 21 metals, its reflectance near 633 nm missed the measured one by 4 percentage points in the median, but by 19 to 28 in copper, TiN and AuAl₂, and in an earlier test by 38 in VN."}, "notes": ["The spectrum is that of independent particles, without local fields or spin–orbit coupling. The free electrons' damping isn't calculated, but taken as 0.1 eV. The transitions between bands are smeared by 0.1 eV, and their lifetimes, which would smooth peaks and dips, are left out.", "A reflectance is a flat surface's at normal incidence, and the colour is that of its mirror reflection in daylight. They and ε are means over polarisations. The film is free-standing and has that mean ε, and the sunlight is AM1.5G. The sphere is far smaller than the wavelength, and a value for a range is a mean over photon energy. The dip is the lowest clear local minimum from 390 to 750 nm, and its place is only rough.", "The lowest plasmon is taken as the first energy at which ε₁ rises through zero with an ε₂ under 2, or under 5 if that zero is sharp. The strongest peak of energy loss can lie far higher. Over 8 eV ε₁ often grazes zero, so the plasmon can be many eV wide, and another zero could have counted. Its energy hasn't been tested against measurement.", "The remaining notes are on the crystal's structure and ground state.", "r²SCAN puts the magnetic metals Cr, Fe and Co too low in energy beside many of their compounds, so one that has been made can seem unstable, most of all where that element is among its competing phases."], "structure": {"cell": {"a": 3.617, "c": 9.741}, "sites": [["Y", "2a", 0, 0, 0], ["Co", "4b", 0, 0.5, 0.2365], ["B", "2a", 0, 0, 0.6431], ["P", "2a", 0, 0, 0.3633]], "relaxed_in": "r²SCAN", "starting_structure": "a calculated one from the Open Quantum Materials Database"}, "values": {"unscreened_plasma_energy_of_free_electrons_eV": 4.02, "least_unscreened_plasma_energy_over_polarisations_eV": 3.29, "polarisation_of_plasmon_and_onset": "along c", "lowest_plasmon_eV": 17.93, "interband_onset_eV": null, "reflectance_percent": {"450 nm": 38, "550 nm": 50, "633 nm": 46, "650 nm": 46}, "permittivity_at_633_nm": {"ε1": 3.8, "ε2": 19}, "dip_in_reflectance": {"wavelength_nm": 430, "reflectance_percent": 34}, "interband_ε2": {"0.5 eV": 28, "0.75 eV": 26, "1 eV": 30, "1.25 eV": 23, "1.5 eV": 18, "2 eV": 19, "3 eV": 10, "5 eV": 9.4}, "colour_CIELAB": {"L*": 75, "a*": -5, "b*": 11, "C*": 12}, "sunlight_absorbed_by_an_opaque_piece_percent": 47, "daylight_through_a_10_nm_film_percent": 28, "width_of_hyperbolic_range_eV": 0.0, "absorption_of_a_small_sphere_in_water_um2_per_um3": {"400 to 700 nm": 17, "700 to 1350 nm": 7.0}, "mean_interband_ε2_from_800_to_2500_nm": 25}, "ground_state": {"method": "r²SCAN", "program": "dft", "energy_above_hull_meV_per_atom": 100, "magnetic_order": "none"}, "notes_on_the_results": {"notes": ["The free electrons' plasma energy is 4.02 eV (3.3 across c and 5.2 along c). The plasmon is given for light polarised along c, where the crystal conducts best. That polarisation's ε₁ first rises through zero at 1.86 eV, but with an ε₂ of 6.2 that is too damped to count as a plasmon. The lowest zero that is sharp, or has little loss, is the plasmon at 17.93 eV.", "Up to 8 eV, the mean ε₂ of the transitions between bands has local peaks of 31 at 1.0 eV and 12 at 3.2 eV. For light polarised along c, the ε₂ of the transitions between bands is already over 1 at 0.3 eV, the lowest energy that is looked at, so no onset is given. A clear window, in which it stays under 1 just above the plasmon, is looked for only where the plasmon lies under 5 eV.", "At 633 nm, by axis, ε is 4.4 + 26i across c and 2.7 + 6.0i along c. Depending on the polarisation, it reflects 55% across c and 28% along c, a contrast of 28 points by the unrounded values.", "Between 0.5 and 5 eV, a small sphere of it in water absorbs with its most prominent peak at 2.68 eV, where its cross-section for each volume is 25 μm² per μm³ and ε is 0.01 + 9.7i for the polarisation that absorbs most. By 5 eV that cross-section has risen further, to 46. The sphere's plasmon needs ε₁ near −3.5 and a small ε₂.", "From 0.53 eV to 1.86 eV, ε₁ is negative for one polarisation and positive for another, and that is the widest of several such stretches. But to count as hyperbolic it has to be larger in size than ε₂ in both, and no such range is 0.05 eV wide. Within that stretch it comes nearest at 0.76 eV, where ε is 17 + 30i across c and −35 + 28i along c."]}, "run_times": {"this_property": ["r²SCAN single point with independent-particle optics (5 atoms, 864 k-points, 63 bands, k·p interpolation between the k-points): 34 s on 4 vCPUs (AMD EPYC)."]}}